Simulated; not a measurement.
{"formula": "Hf3Si", "space_group": "Pm-3n", "property": "relaxed structure and formation energy", "method": {"name": "r²SCAN", "program": "dft", "known_error": "On alloys and other crystals with few anions or none in our tests, it missed measured formation enthalpies by 0.05 eV per atom and volumes by 1.5% on average. Its competing phases and elements may have used any of our builds. Put on one zero, their energies agreed within 0.13 meV per atom in nine of ten, but about one magnetic run in fifty ended in another state."}, "notes": ["A learned potential took the relaxation's first steps, and DFT finished it. No distortion of lower symmetry was looked for, except any that an order of spins or orbitals brings, so the crystal may be unstable against one.", "The values with spin–orbit coupling rest on a further run, with no atom moved. All the others leave it out.", "The hull is built from a list of measured and predicted phases of these elements, in the same method. Most of those were relaxed by a learned potential and then loosely by DFT, which in a few left the potential's cell as it was.", "In our tests the cohesive energies of 22 transition metals missed by 0.4 eV per atom on average, and a compound carries its elements' errors in proportion.", "The states at the Fermi level are averaged over about 0.1 eV.", "The formation energy is relative to hcp Hf and diamond Si."], "structure": {"cell": {"a": 5.372}, "sites": [["Hf", "6c", 0.25, 0, 0.5], ["Si", "2a", 0, 0, 0]], "relaxed_in": "r²SCAN", "before_relaxation": {"source": "a guess, made by putting other elements into a known structure and scaling its cell", "space_group": "Pm-3n", "cell": {"a": 5.354}, "sites": [["Hf", "6c", 0.25, 0, 0.5], ["Si", "2a", 0, 0, 0]]}}, "values": {"formation_energy_eV_per_atom": -0.24, "energy_above_hull_meV_per_atom": 352, "cohesive_energy_eV_per_atom": 6.18, "band_gap_eV": 0.0, "states_at_fermi_level_per_eV_per_atom": 1.09, "unenhanced_sommerfeld_coefficient_mJ_per_K2_per_mol_of_atoms": 2.57, "density_g_per_cm3": 12.07, "volume_Å3_per_atom": 19.38, "magnetic_order": "none", "formation_energy_with_spin_orbit_eV_per_atom": -0.241, "band_gap_with_spin_orbit_eV": 0.0, "states_at_fermi_level_with_spin_orbit_per_eV_per_atom": 1.1, "dimensions_of_bonding": 3, "is_polar": false, "nearest_neighbours_Å": {"Hf–Hf": 2.69, "Hf–Si": 3.0}, "neighbours": {"Hf": "10 Hf (2 at 2.69 and 8 at 3.29 Å) and 4 Si at 3.00 Å", "Si": "12 Hf at 3.00 Å [icosahedron]"}, "lowest_mixture_of_other_formulas": [{"formula": "Hf2Si", "space_group": "I4/mcm", "share_of_atoms": 0.75, "formation_energy_eV_per_atom": -0.789, "structure_is_from": "the Materials Project"}, {"formula": "Hf", "share_of_atoms": 0.25}], "energy_above_that_mixture_meV_per_atom": 352}, "notes_on_the_results": {"notes": ["Another structure of this formula, one built by analogy with a form of Hf₃Ge, in space group P4_2/n, lies 313 meV per atom below the crystal. That structure has a formation energy of −0.553 eV per atom and 19.8 Å³ per atom, and is listed with 32 atoms in its primitive cell. On its own mesh of k-points, that structure's gap is zero in r²SCAN.", "No lower state came from starting with parallel or opposed spins."]}, "run_times": {"relaxation_and_ground_state": ["The learned potential PET-MAD, first guess at the structure, which DFT may not use (8 atoms): 12 s on 4 vCPUs (AMD EPYC).", "r²SCAN single point, 14 runs: from 7 s (8 atoms, 256 k-points, light settings) to 46 s (16 atoms, 128 k-points, spin-polarised, light settings) on 4 vCPUs (AMD EPYC), summing to 5.3 min.", "r²SCAN single point, 2 runs (16 atoms, 128 k-points, spin-polarised, light settings): 7 to 9 s each on 16 vCPUs (AMD EPYC).", "r²SCAN relaxation (8 atoms, 256 k-points, 5 steps): 11 s on 4 vCPUs (AMD EPYC).", "r²SCAN single point with band energies, 2 runs (8 atoms, 500 k-points, bands at 68 k-points): 16 to 17 s each on 4 vCPUs (AMD EPYC).", "r²SCAN single point with density of states (8 atoms, 128 k-points, 1,024-point k-mesh for the density of states): 13 s on 4 vCPUs (AMD EPYC).", "r²SCAN+SOC single point with density of states (8 atoms, 128 k-points, 1,024-point k-mesh for the density of states): 12 s on 16 vCPUs (AMD EPYC).", "Together these used 33 vCPU-minutes."]}}